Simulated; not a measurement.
{"formula": "SrWO4", "space_group": "I4_1/a", "property": "the optical frequencies, with the atoms that move in each", "method": {"name": "lattice dynamics at Γ, starting from the crystal as relaxed in revTPSS", "program": "VASP 6.6.1", "run_in": "revTPSS", "as_run": ["VASP calculated the vibrations at Γ from displacements in revTPSS, for the relaxed crystal."], "in_general": "The harmonic frequencies at the zone centre of the primitive cell are calculated in the ground state's own method and magnetic order, for a metal or an insulator. They leave out the longitudinal shift, anharmonicity and the rest of the zone, so they can't show that a crystal is stable. Against 15 or more crystals' measurements, r²SCAN's and HSE06's highest frequency was typically 2 or 3% off, more if soft. Our DFT code gives the force constants, or VASP the forces on displaced atoms, from which our own scripts take them. The scripts impose the crystal's symmetry and the acoustic sum rule, and find the modes."}, "notes": ["VASP calculated the vibrations at Γ from displacements in revTPSS, for the relaxed crystal."], "structure": {"origin_choice": 2, "cell": {"a": 5.446, "c": 11.946}, "sites": [["Sr", "4a", 0, 0.25, 0.125], ["W", "4b", 0, 0.25, 0.625], ["O", "16f", 0.1415, 0.0142, 0.7081]], "relaxed_in": "revTPSS", "starting_structure": "a calculated one from the Materials Project"}, "values": {"lowest_optical_vibration_at_Γ_in_cm⁻¹": 68, "highest_vibration_at_Γ_without_the_longitudinal_shift_in_cm⁻¹": 914}, "notes_on_the_results": {"notes": ["Optical vibrations at Γ in cm⁻¹, each with the element that has the largest share of its kinetic energy: 68 (80% W), 99 (×2, 68% W), 128 (×2, 84% Sr), 129 (×2, 79% O), 138 (70% Sr), 146 (×2, 53% Sr), 159 (94% Sr), 188 (100% O), 233 (×2, 92% O), 233 (100% O), 241 (90% O), 295 (×2, 90% O), 323 (100% O), 324 (99% O), 359 (97% O), 367 (×2, 95% O), 395 (98% O), 400 (100% O), 787 (90% O), 789 (×2, 88% O), 795 (×2, 88% O), 825 (87% O), 911 (100% O), 914 (100% O). In a polar crystal these are the transverse frequencies.", "Each element's frequency in cm⁻¹, if one of its atoms moved in every primitive cell, all in step, with the other atoms held, as a root mean square over sites and directions: Sr 133, W 297 and O 515. The root mean square of all the frequencies at Γ, with the three acoustic ones as zero, is 441 cm⁻¹."]}, "run_times": {"this_calculation": ["VASP, revTPSS forces in one displaced cell for Γ phonons, 10 runs (12 atoms, 75 k-points): 99 s to 6.8 min each on 16 vCPUs, summing to 29 min."]}}